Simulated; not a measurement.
{"formula": "LaInTeO6", "space_group": "P-31c", "property": "Seebeck coefficient against doping and temperature", "of": {"carriers": "holes"}, "method": {"name": "Boltzmann equation at a constant relaxation time, on HSE06's bands with spin–orbit coupling, as our own script fitted them to its levels and r²SCAN's", "program": "The DFT code and BoltzTraP2 26.3.1", "known_error": "In our only tests with gaps over 1 eV in r²SCAN, on three oxides and TiCoSb, whose gaps reach 2.2 eV, it fell short of all 14 measured coefficients, typically by a third. Our checks add no k-points between the lines that a note describes, so a value can occasionally be off by several times what they show, above all where many bands cross near an edge, as in a supercell."}, "notes": ["Each mass is that of one parabolic band with as many holes and the same conductivity or Seebeck coefficient.", "The values without an axis are for grains of all orientations side by side.", "While one sign of carrier conducts, the coefficient depends on how the relaxation time changes with energy, and not on its length. The second set of values has scattering in proportion to the density of states, which in doped crystals missed measurements by more, nearly always falling short, and sometimes had the wrong sign.", "Doping only moves the Fermi level in the static crystal's bands, which is crude at 10²¹ per cm³. Phonon drag and polarons are left out, and whether the crystal can be so doped or so heated isn't calculated.", "The remaining notes are on the crystal's structure and ground state.", "The gap in r²SCAN is typically 20 to 30% too narrow, by our tests."], "caution": "Some of these results are doubtful; see the notes after them.", "values": {"net_doping_per_cm3": [1e+18, 1e+19, 1e+20, 1e+21], "seebeck_coefficient_microvolt_per_K": {"300 K": [788, 590, 392, 195], "600 K": [854, 655, 457, 260], "900 K": [889, 690, 492, 294]}, "seebeck_coefficient_with_scattering_by_density_of_states_microvolt_per_K": {"300 K": [753, 555, 357, 166], "600 K": [839, 641, 443, 248], "900 K": [891, 692, 494, 298]}, "seebeck_coefficient_by_axis_microvolt_per_K": {"a": {"300 K": [779, 581, 382, 184], "600 K": [851, 653, 454, 258], "900 K": [893, 694, 496, 299]}, "c": {"300 K": [798, 600, 402, 206], "600 K": [856, 658, 459, 261], "900 K": [null, null, null, null]}}, "conductivity_over_relaxation_time_1e18_per_ohm_m_s": {"300 K": [0.005, 0.05, 0.5, 4.6], "600 K": [0.0032, 0.032, 0.32, 3.0], "900 K": [0.0025, 0.025, 0.25, 2.4]}, "conductivity_over_relaxation_time_by_axis_1e18_per_ohm_m_s": {"a": {"300 K": [0.0039, 0.039, 0.38, 3.5], "600 K": [0.0023, 0.023, 0.23, 2.2], "900 K": [0.0018, 0.018, 0.18, 1.7]}, "c": {"300 K": [0.0073, 0.073, 0.72, 6.8], "600 K": [0.0049, 0.049, 0.49, 4.7], "900 K": [null, null, null, null]}}, "fermi_level_below_the_valence_band_top_eV": {"300 K": [-0.18, -0.12, -0.06, 0.0], "600 K": [-0.42, -0.3, -0.18, -0.06], "900 K": [-0.67, -0.49, -0.32, -0.13]}, "conductivity_mass_in_electron_masses": {"300 K": [5.6, 5.6, 5.7, 6.2], "600 K": [8.8, 8.8, 8.9, 9.3], "900 K": [11, 11, 11, 12]}, "seebeck_mass_in_electron_masses": {"300 K": [9.8, 9.8, 9.8, 9.2], "600 K": [8.1, 8.1, 8.1, 7.9], "900 K": [7.1, 7.1, 7.1, 7.0]}, "highest_power_factor_over_relaxation_time_1e10_W_per_m_K2_s": {"300 K": 17, "600 K": 20, "900 K": 21}, "doping_at_that_power_factor_per_cm3": {"300 K": 1e+21, "600 K": 1e+21, "900 K": 1e+21}, "seebeck_coefficient_at_that_power_factor_microvolt_per_K": {"300 K": 195, "600 K": 260, "900 K": 294}, "gap_of_these_bands_eV": 4.77}, "structure": {"cell": {"a": 5.41, "c": 10.24}, "sites": [["La", "2b", 0, 0, 0], ["In", "2c", "1/3", "2/3", 0.25], ["Te", "2d", "2/3", "1/3", 0.25], ["O", "12i", 0.0322, 0.381, 0.6424]], "relaxed_in": "r²SCAN", "starting_structure": "a calculated one from the Alexandria database"}, "ground_state": {"method": "r²SCAN", "program": "dft", "energy_above_hull_meV_per_atom": 11, "magnetic_order": "none"}, "notes_on_the_results": {"notes": ["The holes are so heavy that they may hop rather than move in bands, which the calculation assumes.", "The bands are r²SCAN's, corrected by a fit to HSE06's own levels at 36 k-points. Near the edges the fit misses a point that is left out of it by about 3 meV, on average.", "The bands have a gap of 4.77 eV. HSE06 places f bands only roughly, so these results would be unreliable if the narrow f bands of La lay near a band edge, which this calculation doesn't tell.", "Within 0.3 eV of their top, the valence bands have maxima at H (2 valleys), at Γ (one valley, 0.06 eV lower), at A (one valley, 0.15 eV lower) and at M (3 valleys, 0.18 eV lower). Valleys with a barrier of under 15 meV between them count as one. Where two bands cross, the interpolation can make the crossing look like a valley.", "The sums count the calculated bands' states within 1.2 eV of the band edges, with BoltzTraP2's limit on the Fermi function's argument (fd._FD_XMAX) set to 60. For the second set, our script finds the mean squared velocity at each energy in bins of 0.005 meV, on up to eight randomly shifted k-meshes.", "BoltzTraP2 interpolated the bands from 248 k-points that symmetry leaves distinct, and misses further points near the edges by about 1 meV. The crystal's lattice planes lie up to 10.2 Å apart, so each k-point near a band edge was put on a line of 16 across the zone, at right angles to those planes. As a check, the sums were repeated with lines of half as many, and with a Fourier series that is smoother from one line to the next, each time with other random shifts. That changes the given tables of Seebeck coefficients and conductivities by 5% or less, with a coefficient's size taken as at least 86 μV/K and at most 500. Any that it changes by over 5%, or doesn't give, is null, as is an axis's coefficient wherever its conductivity is. So is any mass or power factor that rests on one, or itself changes by over 10%, or whose best doping isn't settled.", "The highest power factor is sought among the dopings of 10¹⁷ to 10²¹ per cm³ that give the coefficient the carriers' own sign, and leave the Fermi level within 0.5 eV of the gap. At 300, 600 and 900 K it is still rising at one of those limits."]}, "run_times": {"this_property": ["r²SCAN+SOC single point with band energies, 4 runs (18 atoms, 48 k-points): from 9 s (bands at 6 k-points) to 33 s (bands at 75 k-points) on 16 vCPUs (AMD EPYC), summing to 76 s.", "Gaussian-process model of a hybrid's correction to the bands, 3 runs: 1 to 2 s each on 4 vCPUs (AMD EPYC), summing to 4 s.", "HSE06+SOC single point with band energies, 3 runs (18 atoms, 18 k-points, light settings): from 2.2 min (bands at 9 k-points) to 2.7 min (bands at 12 k-points) on 16 vCPUs (AMD EPYC), summing to 7.3 min.", "r²SCAN+SOC single point with band energies, 2 runs (18 atoms, 48 k-points, bands at 92 k-points): 27 to 46 s each on 16 vCPUs (Intel Xeon).", "BoltzTraP2, band interpolation and Boltzmann transport, 3 runs (18 atoms, 16 bands): from 20 s to 26 s (both of those: 248 irreducible k-points) on 4 vCPUs (AMD EPYC), summing to 69 s.", "BoltzTraP2, band interpolation and search for valleys (18 atoms, 16 bands, 70 irreducible k-points): 3 s on 4 vCPUs (AMD EPYC).", "Together these used 2.7 vCPU-hours."]}}